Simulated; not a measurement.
{"formula": "RbK2InCl4", "space_group": "P2/m", "property": "electric field gradients and quadrupole couplings", "method": {"name": "r²SCAN+rVV10", "program": "dft", "known_error": "In our tests on 74 crystals, 83 quadrupole couplings of various elements lay typically 10% from the measured ones, and within 25% four times in five, though small ones can be far off."}, "notes": ["The gradients are for atoms at rest. Vzz is the tensor's principal value of largest size. A coupling is the size of eQVzz/h, for the isotope's tabulated quadrupole moment Q (Stone, IAEA, INDC(NDS)-0833, 2021). A site's number counts its element's sites in the structure's order.", "Spin–orbit coupling is left out, which can move the gradients at and beside In. In our tests it moved some heavy elements' by next to nothing, and Bi's in Bi₂Se₃ by over half.", "The remaining notes are on the crystal's structure and ground state.", "The gap of a halide in r²SCAN+rVV10 is typically 25 to 35% too narrow, by our tests."], "caution": "Some of these results are doubtful; see the notes after them.", "structure": {"cell": {"a": 7.714, "b": 4.464, "c": 7.82, "beta": 109.2}, "sites": [["Rb", "1a", 0, 0, 0], ["K", "1f", 0, 0.5, 0.5], ["K", "1g", 0.5, 0, 0.5], ["In", "1e", 0.5, 0.5, 0], ["Cl", "2m", 0.2492, 0, 0.7394], ["Cl", "2n", 0.2574, 0.5, 0.2618]], "relaxed_in": "r²SCAN+rVV10", "starting_structure": "a calculated one from the Alexandria database"}, "values": {"sites": {"Rb": {"Vzz_1e21_V_per_m2": -0.89, "asymmetry": 0.64, "isotope": "87Rb", "quadrupole_coupling_size_MHz": 2.86, "highest_NQR_line_MHz": 1.52}, "K1": {"Vzz_1e21_V_per_m2": 0.26, "asymmetry": 0.7, "isotope": "39K", "quadrupole_coupling_size_MHz": 0.373, "highest_NQR_line_MHz": 0.202}, "K2": {"Vzz_1e21_V_per_m2": 0.183, "asymmetry": 1.0, "isotope": "39K", "quadrupole_coupling_size_MHz": 0.267, "highest_NQR_line_MHz": 0.154}, "In": {"Vzz_1e21_V_per_m2": -0.68, "asymmetry": 0.09, "isotope": "115In", "quadrupole_coupling_size_MHz": 12.7, "highest_NQR_line_MHz": 2.12}, "Cl1": {"Vzz_1e21_V_per_m2": -1.65, "asymmetry": 0.18, "Vzz_axis": "along its bonds to K and Rb", "isotope": "35Cl", "quadrupole_coupling_size_MHz": 3.26, "highest_NQR_line_MHz": 1.64}, "Cl2": {"Vzz_1e21_V_per_m2": 1.72, "asymmetry": 0.01, "Vzz_axis": "along its bonds to In and K", "isotope": "35Cl", "quadrupole_coupling_size_MHz": 3.41, "highest_NQR_line_MHz": 1.7}}}, "ground_state": {"method": "r²SCAN+rVV10", "program": "dft", "energy_above_hull_meV_per_atom": 53, "magnetic_order": "none"}, "notes_on_the_results": {"notes": ["By Löwdin's projections, Cl1's p orbital along the axis of Vzz holds 1.93 electrons, and the two across it 1.87 each on average; Cl2's p orbital along the axis of Vzz holds 1.88 electrons, and the two across it 1.93 each on average. These counts move charge from anions to cations, so they compare only between sites with like neighbours, and to about 0.03 electron. In our tests an imbalance of under 0.2 electron followed the gradient poorly.", "Where the asymmetry is near 1, Vzz's sign and axis say little."]}, "run_times": {"this_property": ["r²SCAN+rVV10 single point with electric field gradients (8 atoms, 144 k-points): 18 s on 4 vCPUs (Intel Xeon).", "r²SCAN+rVV10 single point (8 atoms, 144 k-points): 28 s on 4 vCPUs (Intel Xeon).", "Together these used 3.1 vCPU-minutes."]}}